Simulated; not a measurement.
{"title": "Selective deposition: a molecule's loss from a full layer of OctPO₃H₂ [octylphosphonic acid] on bare Mo(110), by H₂ [hydrogen]", "notation": "A star marks what is bound to the surface. Where an atom or a bond is called the face's, it may be the layer's.", "scope": "Only a few sorts of loss were searched, and “the by-product” is whatever leaves the layer. The co-reactant has to react within the layer. Any that splits elsewhere on the metal and diffuses in is left out. No other isomer of what leaves was searched.", "series": [{"series": "Selective deposition: a molecule's loss from a layer of OctPO₃H₂ [octylphosphonic acid] on each surface, by H₂ [hydrogen]", "what_changes": "the surface"}, {"series": "Selective deposition: a molecule's loss from a layer of each inhibitor on bare Mo(110), by H₂ [hydrogen]", "what_changes": "the inhibitor"}, {"series": "Selective deposition: a molecule's loss from a layer of OctPO₃H₂ [octylphosphonic acid] on bare Mo(110), by each co-reactant", "what_changes": "the co-reactant"}], "method": {"slab": "The slab was cut from the bulk crystal, with 4 atomic layers. The lowest 2 are held at the bulk's places. Its pattern was then repeated in a wider cell. It carries a layer of PC₈H₁₈O₃ from OctPO₃H₂, held by O–Mo bonds (OctPO₃H₂ → PC₈H₁₈O₃* + ½ H₂), with 9 in the cell, or 5.9 per nm². Learned potentials proposed that packing, and it's full by our own criterion. For each sort of loss up to three molecules were tried, from the half that the potential finds better held (or the nearest pairs, for a disulfide), and the easiest is given. A weaker one may go sooner, and the last ones later. For this record DFT relaxed all but the 44 held atoms of the slab's 358 (Mo₈₈P₉C₇₂H₁₆₂O₂₇), in a periodic cell of 12.96 by 13.34 Å at 117° (1.54 nm²) that is 35 Å high.", "dft": "Plane-wave PAW DFT, with a cutoff of 540 eV (around which the plane waves fade out), a 2×2 mesh of k-points shifted from Γ by 0.5 and 0.5 of a step, Gaussian smearing of 0.2 eV and a dipole correction. Each gas is one molecule in a box, at the same cutoff. Structures were converged on r²SCAN+rVV10's own forces, to 0.03 eV/Å unless a doubt says otherwise, by our optimiser, in which a learned potential only chooses the next point. Each energy is then a single point with a search for lower electronic states, magnetic ones included. The values in optB88-vdW, rev-vdW-DF2 and RPBE are such single points on r²SCAN+rVV10's structures, and not those methods' own minima or saddles. RPBE has no dispersion term, so can put a state that dispersion binds, as it does a large adsorbed molecule, far too high.", "search_for_poses": "The bound state is the lowest unreacted one that the searches for reactions met, so only places near the reacting sites were tried.", "search_for_reactions": "The sorts of reaction were chosen by rule, from the molecule's groups and the face's sites. Each was searched with the potential PET-MAD (PET-MAD-S 1.6, learned from r²SCAN without spin), with D3(BJ) added, from many docked starts at a few sites of each kind, by climbing from half-made bonds and by driving them. DFT followed the likeliest paths of the likeliest sorts, going by their tops and by how firmly their products are held. A product is its own path's, and a lower one may lie at another site. A saddle has a negative curvature in DFT, and was followed down on both sides. No barrier was searched for between the gas, the bound state and a path's own start. A lower path, or another reaction altogether, may exist.", "warnings": "The optimiser's points go through the program's interface for dynamics, which can warn of a trajectory's energy whenever the search jumps to an unrelated structure. A real change of electronic state at a given structure shows against its single point, and is then listed as a doubt.", "states": "All of these are r²SCAN+rVV10's, unless a key names another method. An atom's number is its place in the cell, and a bonded neighbour is any atom within about 1.3 times the sum of the covalent radii, which at a saddle can be a mere contact. Energies count from the surface before the step, with any arriving gas far away. An imaginary wavenumber is from DFT's curvature along a direction that the optimiser's model gave, so its size is a lower limit. Where a molecule has no bound empty level, its LUMO is a state of its box. The dipole is the whole cell's, and is positive where its positive end is on top. Lists of vibrations hold the other atoms still, and so can give a smaller imaginary one. Positions are those of the molecule and the atoms that hold it, with the vacuum along +z."}, "known_errors": ["This method's transition states missed our check against measurements: r²SCAN+rVV10 put 18 of 19, mostly of small molecules on silicon and metals, lower against the gas than experiments do, and was off by 0.38 eV on average (76% of their mean size, or 3.7 decades in a rate at 250 °C), and rev-vdW-DF2 by 0.30 eV (59%). A second check judged r²SCAN+rVV10's mean errors by pass marks that we fixed beforehand. Its measurements are mostly of small molecules, and its desorptions mostly of weakly bound ones, near 200 K. The 55 free-energy barriers to desorption from metals were 22% off, mostly too high, which passes, but is no better than guessing one value for all (rev-vdW-DF2 was 30% off, mostly too low, and misses). Without Au and Ag r²SCAN+rVV10's error is 32%, which would miss. The 31 on bare oxides and graphite were 18% off, which passes (rev-vdW-DF2 was 29% off, and misses). The 20 prefactors of desorption were 1.5 decades off, mostly too high, which only just passes, but is no better than guessing one value for all. The 16 free-energy barriers to a first reaction on metals were 26% off, mostly too low, which misses (rev-vdW-DF2 was 26% off, mostly too low, and misses). The 14 free-energy barriers to a layer's decomposition on metals were 51% off, mostly too high, which misses, and is no better than guessing one value for all (rev-vdW-DF2 was 50% off, and misses). The worst was four times too high, in a perfect layer that left its fragments no free site, and 3 more layers gave no value. The 10 chances that a precursor reacts at a collision were 4.2 decades off, too high in 8, which misses, and is no better than guessing one value for all (rev-vdW-DF2 was 4.0 decades off, too high in 8, and misses). About half of those references are our estimates from the dose that saturates a face, whereas the calculation is for its best site. The 12 chances that H₂ or CH₄ reacts at a collision with a metal were 1.6 decades off, too high in 12, which passes (rev-vdW-DF2 was 1.0 decades off, too high in 10, and passes). The 43 full layers' densities were 27% off, which misses. On metals the outcome was right for 42 of 43 molecules that react on heating, and 18 of 27 that leave whole, which misses. Another 5 of its slowest cases hadn't ended. No rate was checked for a precursor of Mo, Ru or Hf, on a native oxide, or for any precursor on a layer.", "Outside the rates, energies are electronic ones, extrapolated to no smearing, with no zero-point, thermal or entropy terms and no spin–orbit coupling. They hold for this slab and coverage, and the slab's size wasn't varied for this case.", "The layer is one small, perfect patch, and its neighbours' rearranging adds noise to every energy. A molecule beside a gap, a step or an earlier loss may go much sooner. One that has made further bonds to the face or to its neighbours, which this layer leaves out, may go much later.", "These are calculated steps on ideal slabs, and no forecast of whether or where a film grows, even where the methods agree. A rule that we built on such steps called 22 of 50 published cases of selective deposition rightly (44%), where always saying “no selectivity” gets 25."], "doubts": ["Some of these results are doubtful; see the notes after them."], "reactions": [{"sort": "the group's replacement by the co-reactant", "equation": "C₈H₁₈O₃P* + H₂ → OctPO₃H₂ + H*", "reacting_bonds": {"where_the_path's_search_began": "at a Mo atom bonded to ten Mo and two O, for the first molecule that was tried", "bonds_to_form": ["H360–O338"], "bonds_to_break": ["H359–H360"], "pairs_that_the_search_drew_together": ["H359–Mo70"], "bonds_free_to_break_or_stay": ["O338–Mo70", "O338–Mo80", "O340–Mo74"]}, "outcome": "One saddle was found on the path. The product has a lower form, which a learned potential found and DFT relaxed, and the way to it wasn't calculated.", "doubts": ["Some of these results are doubtful; see the notes after them."], "values": [{"quantity": "energy of the highest saddle, from the reactants apart", "eV": {"r²SCAN+rVV10": 1.09, "optB88-vdW": 1.25, "rev-vdW-DF2": 1.16, "RPBE": 1.44}, "agreement": "The slab's 3 methods with dispersion agree on the sign, and span 0.16 eV, or 15% of r²SCAN+rVV10's value. RPBE, without dispersion, has the same sign as r²SCAN+rVV10."}, {"quantity": "largest rise to a saddle on the path itself", "definition": "The energy of the saddle less that of the adsorbed complex. The path itself starts 0.08 eV above the latter, and no barrier between those two was calculated.", "eV": {"r²SCAN+rVV10": 0.91, "optB88-vdW": 0.95, "rev-vdW-DF2": 0.9, "RPBE": 0.81}, "agreement": "The slab's 3 methods with dispersion span 0.05 eV, or 5% of r²SCAN+rVV10's value."}, {"quantity": "reaction energy with all the products on the surface, from the reactants apart", "eV": {"r²SCAN+rVV10": 1.09, "optB88-vdW": 1.25, "rev-vdW-DF2": 1.15, "RPBE": 1.42}, "agreement": "The slab's 3 methods with dispersion agree on the sign, and span 0.16 eV, or 15% of r²SCAN+rVV10's value. RPBE, without dispersion, has the same sign as r²SCAN+rVV10."}, {"quantity": "reaction energy with the by-product in the gas, from the reactants apart", "eV": {"r²SCAN+rVV10": 1.68, "optB88-vdW": 1.8, "rev-vdW-DF2": 1.16, "RPBE": -4.17}, "agreement": "The slab's 3 methods with dispersion agree on the sign, and span 0.64 eV, or 38% of r²SCAN+rVV10's value. RPBE, without dispersion, has the opposite sign to r²SCAN+rVV10."}, {"quantity": "the same, with the product in its settled form", "eV": {"r²SCAN+rVV10": 1.52, "optB88-vdW": 1.65, "rev-vdW-DF2": 1.0, "RPBE": -4.42}, "agreement": "The slab's 3 methods with dispersion agree on the sign, and span 0.65 eV, or 43% of r²SCAN+rVV10's value. RPBE, without dispersion, has the opposite sign to r²SCAN+rVV10."}, {"quantity": "desorption energy of the by-product, which includes the surface's relaxation afterwards, with no barrier searched for", "eV": {"r²SCAN+rVV10": 0.59, "optB88-vdW": 0.56, "rev-vdW-DF2": 0.01, "RPBE": -5.59}, "agreement": "The slab's 3 methods with dispersion agree on the sign, and span 0.58 eV, or 98% of r²SCAN+rVV10's value. RPBE, without dispersion, has the opposite sign to r²SCAN+rVV10."}], "states": [{"state": "the path's start", "is": "a minimum", "energy_eV": 0.26, "lengths_Å": {"H360–O338": 2.44, "H359–H360": 0.84, "H359–Mo70": 3.16, "O338–Mo70": 2.1, "O338–Mo80": 3.29, "O340–Mo74": 2.23}, "other_bonds_since_the_reactants": "Mo71–O100, Mo72–O278, Mo80–H359 and Mo80–H360 formed, and Mo70–O160, Mo71–O128 and Mo78–O280 parted"}, {"state": "the saddle", "is": "a saddle", "energy_eV": 1.09, "lengths_Å": {"H360–O338": 1.13, "H359–H360": 1.15, "H359–Mo70": 2.96, "O338–Mo70": 2.3, "O338–Mo80": 3.21, "O340–Mo74": 2.26}, "angles_deg": {"H359–H360–O338": 173, "Mo70–O338–H360": 80, "Mo80–O338–H360": 31}, "imaginary_wavenumber_per_cm": 481, "bonded_neighbours_Å": {"Mo70": "O338 2.30, 10 Mo at 2.60 to 3.14", "Mo74": "O340 2.26, 10 Mo at 2.67 to 3.22", "Mo80": "H359 1.82, 10 Mo at 2.58 to 3.22", "O338": "H360 1.13, P337 1.56, Mo70 2.30", "O340": "P337 1.52, Mo74 2.26", "H359": "Mo80 1.82, Mo75 2.01", "H360": "O338 1.13"}, "bader_charges_e": {"Mo70": 0.19, "Mo74": 0.23, "Mo80": 0.21, "O338": -1.46, "O340": -1.52, "H359": -0.45, "H360": 0.49}, "work_function_eV": 2.47, "dipole_e_Å": 2.0, "other_bonds_since_the_reactants": "Mo71–O100, Mo72–O278, Mo75–H359 and Mo81–O188 formed, and Mo70–O160, Mo71–O128 and Mo78–O280 parted"}, {"state": "the path's end", "is": "a minimum", "energy_eV": 1.09, "lengths_Å": {"H360–O338": 1.06, "H359–H360": 1.3, "H359–Mo70": 2.98, "O338–Mo70": 2.32, "O338–Mo80": 3.24, "O340–Mo74": 2.26}, "bonded_neighbours_Å": {"Mo70": "O338 2.32, 10 Mo at 2.60 to 3.14", "Mo74": "O340 2.26, 10 Mo at 2.67 to 3.22", "Mo80": "H359 1.82, 10 Mo at 2.57 to 3.22", "O338": "H360 1.06, P337 1.58, Mo70 2.32", "O340": "P337 1.51, Mo74 2.26", "H359": "Mo80 1.82, Mo75 1.94", "H360": "O338 1.06"}, "bader_charges_e": {"Mo70": 0.17, "Mo74": 0.22, "Mo80": 0.21, "O338": -1.47, "O340": -1.53, "H359": -0.47, "H360": 0.56}, "work_function_eV": 2.45, "dipole_e_Å": 2.02, "other_bonds_since_the_reactants": "Mo71–O100, Mo72–O278, Mo75–H359, Mo80–H359 and Mo81–O188 formed, and Mo70–O160, Mo71–O128 and Mo78–O280 parted"}, {"state": "the surface after the step", "is": "a minimum", "lengths_Å": {"H359–Mo70": 1.85}, "bonded_neighbours_Å": {"Mo70": "H359 1.85, 10 Mo at 2.59 to 3.15", "Mo74": "H359 2.05, O218 2.37, 10 Mo at 2.67 to 3.16", "Mo80": "H359 2.01, O310 2.39, 10 Mo at 2.62 to 3.16", "H359": "Mo70 1.85, Mo80 2.01, Mo74 2.05"}, "bader_charges_e": {"Mo70": 0.18, "Mo74": 0.26, "Mo80": 0.3, "H359": -0.46}, "work_function_eV": 2.53, "dipole_e_Å": 1.96, "other_bonds_since_the_reactants": "Mo71–O100, Mo72–O278, Mo74–O218, Mo74–H359, Mo79–O220, Mo80–O310, Mo80–H359 and Mo88–O98 formed, and Mo70–O160, Mo71–O128, Mo78–O280, Mo79–O248 and Mo87–O158 parted"}, {"state": "the leaving gas", "is": "a molecule of PC₈H₁₉O₃", "lengths_Å": {"H360–O338": 0.96}, "bonded_neighbours_Å": {"O338": "H360 0.96, P337 1.60", "O340": "P337 1.47", "H360": "O338 0.96"}, "bader_charges_e": {"O338": -1.39, "O340": -1.54, "H360": 0.61}, "homo_lumo_gap_eV": {"r²SCAN+rVV10": 6.8}}, {"state": "the settled product", "bonded_neighbours_Å": {"Mo70": "H359 2.10, 10 Mo at 2.66 to 3.19", "Mo74": "H359 1.88, O218 2.34, 10 Mo at 2.65 to 3.15", "Mo80": "O310 2.39, 10 Mo at 2.60 to 3.15", "H359": "Mo74 1.88, Mo73 1.98, Mo70 2.10"}, "bader_charges_e": {"Mo70": 0.2, "Mo74": 0.34, "Mo80": 0.18, "H359": -0.47}, "work_function_eV": 2.46, "dipole_e_Å": 2.01}], "vibrations_at_its_top": {"method": "r²SCAN+rVV10, harmonic, with imaginary wavenumbers written as negative", "moving_atoms": "C8H22O4P", "zero_point_energy_less_the_reactants_eV": 0.09, "wavenumbers_per_cm": [3103, 3089, 3083, 3083, 3049, 3046, 3037, 3033, 3020, 3013, 3009, 3004, 3000, 2992, 2983, 2977, 2976, 2923, 2804, 2168, 1669, 1494, 1488, 1487, 1480, 1472, 1464, 1459, 1458, 1416, 1395, 1386, 1385, 1369, 1343, 1332, 1330, 1328, 1319, 1313, 1304, 1293, 1283, 1257, 1241, 1224, 1214, 1201, 1145, 1136, 1119, 1102, 1079, 1078, 1070, 1061, 1052, 1043, 1027, 1015, 1010, 1002, 999, 954, 922, 900, 864, 851, 843, 819, 782, 768, 736, 728, 718, 700, 534, 511, 492, 474, 452, 434, 390, 369, 337, 307, 286, 265, 258, 243, 219, 204, 201, 186, 183, 158, 157, 141, 134, 108, 104, 101, 84, 67, -488]}, "positions_Å": {"the saddle": "Mo70 3.41 5.97 12.54; Mo74 0.79 5.41 12.61; Mo75 5.68 3.86 12.66; Mo80 3.07 3.14 12.58; C329 5.08 6.71 25.57; C330 4.29 7.22 24.38; C331 4.41 6.32 23.15; C332 3.64 6.84 21.95; C333 3.74 5.94 20.72; C334 2.97 6.50 19.54; C335 3.00 5.61 18.30; C336 2.21 6.26 17.17; P337 2.07 5.30 15.67; O338 3.35 5.46 14.78; O339 2.03 3.84 16.15; O340 0.85 5.69 14.85; H341 6.14 6.62 25.32; H342 5.00 7.39 26.42; H343 4.73 5.73 25.89; H344 3.23 7.31 24.65; H345 4.62 8.23 24.11; H346 4.07 5.31 23.40; H347 5.47 6.21 22.88; H348 2.58 6.95 22.22; H349 3.99 7.84 21.70; H350 3.36 4.94 20.96; H351 4.79 5.81 20.45; H352 3.38 7.49 19.28; H353 1.93 6.68 19.83; H354 4.03 5.43 18.00; H355 2.57 4.63 18.54; H356 1.18 6.42 17.50; H357 2.60 7.25 16.91; H358 1.42 3.25 15.53; H359 4.19 3.50 13.96; H360 3.70 4.46 14.37", "the surface after the step": "Mo70 3.41 5.94 12.54; Mo74 0.81 5.35 12.67; Mo80 3.11 3.19 12.60; H359 2.51 4.78 13.67"}, "notes_on_the_results": {"doubts": ["By the adsorbed complex, Mo71–O100 formed, and Mo71–O128 parted too. The energies include that.", "By the surface after the step, Mo72–O278 and Mo88–O98 formed too. The energies include that."]}}], "rates": {"about": "Rates are by transition-state theory, from each named method's energies on r²SCAN+rVV10's structures, with a value for each temperature. The spread is the range of the methods' logarithms. rev-vdW-DF2 and optB88-vdW are close kin, so their agreement shows little. Gases are ideal, with their translation, rigid rotation, symmetry number and spin. Calculated vibrations are r²SCAN+rVV10's harmonic ones, of the whole molecule and of the surface's light atoms that it engages. A small imaginary one counts as real, and any under 50 cm⁻¹ is raised to that. Every site is taken to cover 0.2 nm², to match the calculated one, to ignore its neighbours and to trap each molecule that strikes it while it's empty. Desorption follows from that by detailed balance. “At once” marks a constant over kT/h, about 10¹³ s⁻¹, where this theory fails and no spread is given. A reaction's rate is how fast an unreacted site is converted for good, if that were its only reaction. A layer's group that leaves as a molecule counts as lost only once it's in the gas. The rate includes the wait for a molecule, so it can't exceed the collisions, and methods that all reach that limit may still differ on the barrier. Tunnelling, other conformers and a weakly bound molecule's free gliding are left out, so the spread isn't the whole error. These are single steps on an ideal face, and not rates of growth.", "celsius": [150, 250, 350, 450], "gas_pressure_Pa": 10, "log10_collisions_with_a_site_per_second": [5.3, 5.2, 5.2, 5.1], "reactions": [{"equation": "C₈H₁₈O₃P* + H₂ → OctPO₃H₂ + H*", "vibrations": "calculated", "log10_reverse_rate_constant_per_second": {"r²SCAN+rVV10": ["at once", "at once", "at once", "at once"], "rev-vdW-DF2": ["at once", "at once", "at once", "at once"], "optB88-vdW": ["at once", "at once", "at once", "at once"]}, "desorption_of_its_by_product": "at once", "log10_chance_that_a_colliding_molecule_reacts_before_it_leaves": {"r²SCAN+rVV10": [-16.5, -13.8, -11.9, -10.5], "rev-vdW-DF2": [-17.3, -14.4, -12.4, -11.0], "optB88-vdW": [-18.4, -15.3, -13.1, -11.6], "spread": [1.9, 1.5, 1.2, 1.1]}, "log10_rate_per_site_per_second": {"r²SCAN+rVV10": [-11.2, -8.5, -6.7, -5.4], "rev-vdW-DF2": [-12.0, -9.2, -7.2, -5.8], "optB88-vdW": [-13.1, -10.1, -8.0, -6.5], "spread": [1.9, 1.6, 1.3, 1.1]}}]}, "notes_on_the_results": {"doubts": ["The layer is crowded, in that its weakest molecule gains 1.6 eV less than a lone one in r²SCAN+rVV10. Any one molecule's loss can relieve that, so a fast loss may only thin the layer.", "No bound state of the whole molecule was found."]}, "run_times": ["r²SCAN+rVV10 relaxation, with the learned potential PET-MAD choosing the steps, 7 runs (329 to 360 atoms): 250 to 3,120 s each on 32 vCPUs (AMD EPYC, Intel Xeon).", "r²SCAN+rVV10 single point, with a search for lower electronic states, 10 runs (329 to 360 atoms): 1,104 to 6,377 s each on 32 vCPUs (AMD EPYC, Intel Xeon).", "r²SCAN+rVV10 relaxation of a molecule in the DFT code, with the learned potential PET-MAD choosing the steps (2 atoms): 13 s on 8 vCPUs (AMD EPYC).", "r²SCAN+rVV10 single point of a molecule in the DFT code, with a search for lower electronic states (2 atoms): 18 s on 8 vCPUs (AMD EPYC).", "search for the step's paths with the learned potential PET-MAD and D3(BJ) (360 atoms): 18,842 s on 32 vCPUs (AMD EPYC).", "r²SCAN+rVV10 search for saddles and their ends in the DFT code, with the learned potential PET-MAD choosing the steps (360 atoms): 5,003 s on 32 vCPUs (Intel Xeon).", "r²SCAN+rVV10 relaxation of a molecule in the DFT code, with the learned potential PET-MAD choosing the steps (31 atoms): 66 s on 16 vCPUs (Intel Xeon).", "r²SCAN+rVV10 single point of a molecule in the DFT code, with a search for lower electronic states (31 atoms): 65 s on 16 vCPUs (Intel Xeon).", "anneals by molecular dynamics, and relaxations with a learned potential, and not DFT (329 atoms): 33 s on one shared H100.", "rev-vdW-DF2 single point, with a search for lower electronic states, 2 runs (329 to 358 atoms): 513 to 649 s each on 32 vCPUs (AMD EPYC).", "optB88-vdW single point, with a search for lower electronic states, 2 runs (329 to 358 atoms): 558 to 792 s each on 32 vCPUs (AMD EPYC, Intel Xeon).", "RPBE single point, with a search for lower electronic states, 2 runs (329 to 358 atoms): 654 to 1,228 s each on 32 vCPUs (Intel Xeon).", "rev-vdW-DF2 single point of a molecule in the DFT code, with a search for lower electronic states (2 atoms): 10 s on 8 vCPUs (AMD EPYC).", "optB88-vdW single point of a molecule in the DFT code, with a search for lower electronic states (2 atoms): 10 s on 8 vCPUs (AMD EPYC).", "RPBE single point of a molecule in the DFT code, with a search for lower electronic states (2 atoms): 6 s on 8 vCPUs (AMD EPYC).", "rev-vdW-DF2 single point of a molecule in the DFT code, with a search for lower electronic states (31 atoms): 28 s on 16 vCPUs (AMD EPYC).", "optB88-vdW single point of a molecule in the DFT code, with a search for lower electronic states (31 atoms): 58 s on 16 vCPUs (Intel Xeon).", "RPBE single point of a molecule in the DFT code, with a search for lower electronic states (31 atoms): 40 s on 16 vCPUs (Intel Xeon).", "rev-vdW-DF2 single points on 4 structures in the DFT code, with a search for lower electronic states (360 atoms): 2,082 s on 32 vCPUs (AMD EPYC).", "optB88-vdW single points on 4 structures in the DFT code, with a search for lower electronic states (360 atoms): 2,449 s on 32 vCPUs (AMD EPYC).", "RPBE single points on 4 structures in the DFT code, with a search for lower electronic states (360 atoms): 11,240 s on 32 vCPUs (Intel Xeon).", "r²SCAN+rVV10 force constants by finite differences in the DFT code, 13 runs (329 to 360 atoms): 416 to 11,706 s each on 32 vCPUs (AMD EPYC, Intel Xeon).", "r²SCAN+rVV10 force constants by finite differences in the DFT code (2 atoms): 25 s on 8 vCPUs (AMD EPYC).", "r²SCAN+rVV10 force constants by finite differences in the DFT code (31 atoms): 1,566 s on 16 vCPUs (AMD EPYC)."]}